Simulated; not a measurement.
{"formula": "Cr", "space_group": "Im-3m", "property": "relaxed structure and ground state", "method": {"name": "OFR2", "program": "VASP 6.6.1", "in_general": "The crystal is relaxed with density functional theory in VASP, a plane-wave PAW code, using OFR2, a meta-GGA functional that takes the density's Laplacian in place of the orbitals' kinetic energy, with spin. DFT starts from a learned potential's guess (PET-MAD or PET-OMat) where that lies near the starting structure, and from the starting structure too where the guess goes far. A few collinear magnetic orders are tried wherever a moment survives, and the relaxation keeps the starting symmetry unless such an order lowers it. All this is at 0 K, for perfectly ordered crystals, without zero-point energy, spin–orbit coupling, a Hubbard U or long-range dispersion forces. VASP gives the energies, forces and stresses, and our own optimiser moves the atoms and the cell, with the stress corrected for the finite cutoff. In our tests 14 of 17 magnets with up to four atoms gave a result, for 4 to 38 core-hours each, and most larger ones hadn't after three hours on 16 CPUs. Its stress missed its energy's slope by enough to move the volumes of elemental H, Mn and Fe by 4 to 5%, and its forces on Zr were noisy by up to 0.08 eV/Å. Two elements that it doesn't take here converged in it to energies that seem too low by over 0.1 eV per atom, and a compound could do the same."}, "structure": {"cell": {"a": 2.863}, "sites": [["Cr", "2a", 0, 0, 0]], "relaxed_in": "OFR2", "starting_structure": "a measured one from the Crystallography Open Database", "before_relaxation": {"space_group": "Im-3m", "cell": {"a": 2.884}, "sites": [["Cr", "2a", 0, 0, 0]]}}, "values": {"volume_Å3_per_atom": 11.73, "density_g_per_cm3": 7.36, "formation_energy_eV_per_atom": 0.0, "band_gap_eV": 0.0, "magnetic_order": "antiferromagnetic", "net_spin_moment_μB_per_formula_unit": 0.0, "largest_atomic_spin_moment_μB": 1.44}, "measured": ["Measured at an unlisted temperature: a = 2.884 Å (National Bureau of Standards (U.S.), Circular 539, 5, 1955; COD 5000220). The relaxed volume is 2.2% smaller."], "notes_on_the_results": {"notes": ["Relaxed Cr: space group Im-3m, 1 atom in the primitive cell, 11.73 Å³ per atom, 7.36 g/cm³", "Neighbours: Cr has 14 Cr (8 at 2.48 and 6 at 2.86 Å).", "Formation energy: 0.000 eV per atom, from antiferromagnetic bcc Cr (space group Im-3m).", "Magnetism: antiferromagnetic, with no net moment. Spins are opposed in all of the Cr–Cr pairs at 2.48 Å and in none at 2.86 Å. The spins form alternating (100) layers, 1.4 Å apart. The moments within atomic spheres, whose radii are about 0.4 of each atom's shortest bond and so grow with it, are Cr ±1.44 μB.", "This is the lowest state found from ten collinear starts. On the structure relaxed from parallel spins, rougher runs with fewer k-points give the states these energies in meV per Cr, by the share of Cr–Cr pairs that are opposed: this order (all at 2.44 Å), −28; no moments, 0. With each relaxed and with the full k-points, this state lies 48 meV per Cr below the state without moments.", "Band gap (OFR2): none, so it is a metal. Its electrons could fill whole bands, but these overlap the next by at least 1.36 eV. The density of states at the Fermi level, averaged over about 0.1 eV, is 0.24 per eV per atom."]}, "run_times": {"this_calculation": ["VASP, OFR2 single point, 12 runs (light settings): from 15 s (1 atom, 8×8×8 k-mesh, spin-polarised) to 2.2 min (4 atoms, 1,024 k-points, spin-polarised) on 4 vCPUs, summing to 8.9 min.", "The learned potential PET-OMat, finite-difference Hessian to precondition DFT's relaxation, 7 runs: from 9 s (1 atom) to 11 s (2 atoms) on 4 vCPUs (AMD EPYC), summing to 67 s.", "VASP, OFR2 relaxation, 5 runs: from 36 s (1 atom, 16×16×16 k-mesh, 3 steps) to 5.6 min (2 atoms, 2,048 k-points, spin-polarised, 5 steps) on 4 vCPUs (Intel Xeon), summing to 9.9 min.", "VASP, OFR2 relaxation, 2 runs (2 atoms, 4,394 k-points, spin-polarised, 3 steps): 3.4 to 4.2 min each on 16 vCPUs.", "VASP, OFR2 single point with band energies (2 atoms, 4,394 k-points, bands at 176 k-points, spin-polarised): 92 s on 16 vCPUs (AMD EPYC).", "Together these used 3.8 vCPU-hours."]}}